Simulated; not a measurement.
{"formula": "PbInS2Cl", "space_group": "P2_1/m", "property": "orbital make-up of the electronic states", "method": {"name": "r²SCAN+rVV10, with Löwdin's projections of the states", "program": "our DFT code", "known_error": "In our tests on 61 crystals, our DFT code and VASP agreed within 0.05 eV on a centre and 1 point on a share nine times in ten, but another choice of orbitals often changes a share by 10 to 60% of itself, and typically moves a centre by 0.1 eV, or by 0.3 for an early metal's d and 0.7 for a metal's p."}, "notes": ["Our DFT code projects the states on free atoms' orbitals, made orthogonal by Löwdin's method, and our own script averages over energy, so counts and shares are approximate.", "A shell's centre is the mean energy of the middle 80% of its filled states, over all its element's atoms, and its marks are the means around their 10% and 90% points. Its count includes its share of the bonds, so a formally empty shell has one too.", "Energies are from the valence-band top, and states are counted down to −17 eV. A shell may have gaps between its marks, so its centre is a mean and needn't be a level. Weight in a distant band can pull a mark far out, and the centre too.", "The shares of the highest filled and the lowest empty state are means over any states that are degenerate with them. Those within 0.3 eV can differ, since a flatter band nearby can outweigh that state.", "The rest of the states lies in shells that aren't named, such as most elements' outer s, or in no orbital, as between the atoms.", "These states are calculated without spin–orbit coupling, which would split In 5p and Pb 6p."], "caution": "The crystal's structure or ground state is in some doubt; see the notes after the results.", "values": {"filled_shells": {"Pb 6s": {"electrons_per_atom": 1.9, "centre_eV": -6.6, "lower_mark_eV": -8.8, "upper_mark_eV": -1.4}, "Pb 6p": {"electrons_per_atom": 1.5, "centre_eV": null, "lower_mark_eV": null, "upper_mark_eV": -0.7}, "In 5s": {"electrons_per_atom": 0.9, "centre_eV": -6.19, "lower_mark_eV": -13.3, "upper_mark_eV": -3.4}, "In 5p": {"electrons_per_atom": 1.5, "centre_eV": null, "lower_mark_eV": null, "upper_mark_eV": -1.7}, "S 3p": {"electrons_per_atom": 4.6, "centre_eV": -2.02, "lower_mark_eV": -5.1, "upper_mark_eV": -0.5}, "Cl 3p": {"electrons_per_atom": 5.5, "centre_eV": -2.67, "lower_mark_eV": -4.5, "upper_mark_eV": -1.5}}, "shares_within_0.3_eV_of_the_valence_band_top_percent": {"S 3p": 86, "Pb 6s": 6, "Pb 6p": 3, "Cl 3p": 2, "In 5p": 1, "the rest": 2}, "shares_within_0.3_eV_of_the_conduction_band_bottom_percent": {"In 5s": 39, "S 3p": 23, "Pb 6p": 17, "In 5p": 7, "Cl 3p": 4, "Pb 6s": 1, "the rest": 9}, "shares_of_the_highest_filled_state_percent": {"S 3p": 89, "Pb 6s": 6, "Pb 6p": 2, "Cl 3p": 1, "the rest": 2}, "shares_of_the_lowest_empty_state_percent": {"In 5s": 38, "S 3p": 22, "Pb 6p": 19, "In 5p": 7, "Cl 3p": 3, "Pb 6s": 1, "the rest": 9}}, "structure": {"cell": {"a": 6.105, "b": 5.533, "c": 8, "beta": 83.14}, "sites": [["Pb", "2e", 0.2611, 0.25, 0.0897], ["In", "2e", 0.0853, 0.25, 0.6429], ["S", "2e", 0.885, 0.25, 0.9281], ["S", "2e", 0.9447, 0.25, 0.3694], ["Cl", "2e", 0.4703, 0.25, 0.6902]], "relaxed_in": "r²SCAN+rVV10", "starting_structure": "a calculated one from the Alexandria database"}, "ground_state": {"method": "r²SCAN+rVV10", "program": "our DFT code", "energy_above_hull_meV_per_atom": 99, "magnetic_order": "none"}, "notes_on_the_results": {"notes": ["Part of Pb 6p lies far down, among the s bands, which pull its lower mark down to −11.7 eV, and can pull its centre too, which comes out at −3.23 eV, so neither is given as a value.", "Part of In 5p lies far down, among the s bands, which pull its lower mark down to −13.9 eV, and can pull its centre too, which comes out at −6.31 eV, so neither is given as a value.", "The remaining notes are on the crystal's structure and ground state.", "The crystal's relaxation moved far from the starting structure.", "Spin–orbit coupling narrows the gap in r²SCAN+rVV10 little, if at all. In our tests on such compounds of Pb, Bi or Po, that gap was typically 20 to 30% narrower than HSE06's, which may itself be too wide."]}, "run_times": {"this_property": ["Our DFT code, r²SCAN+rVV10 single point with density of states (10 atoms, 80 k-points, 630-point k-mesh for the density of states): 30 s on 16 vCPUs (Intel Xeon)."]}}